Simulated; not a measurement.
{"formula": "SnF4", "space_group": "I4/mmm", "property": "Seebeck coefficient against doping and temperature", "of": {"carriers": "holes"}, "method": {"name": "Boltzmann equation at a constant relaxation time, on HSE06's bands with spin–orbit coupling, as our own script fitted them to its levels and r²SCAN's", "program": "The DFT code and BoltzTraP2 26.3.1"}, "notes": ["BoltzTraP2 interpolated the bands from 195 k-points that symmetry leaves distinct, and misses further points near the edges by about 1 meV.", "Each mass is that of one parabolic band with as many holes and the same conductivity or Seebeck coefficient.", "The values without an axis are for grains of all orientations side by side.", "While one sign of carrier conducts, the coefficient depends on how the relaxation time changes with energy, and not on its length. The second set of values has scattering in proportion to the density of states, which in doped crystals missed measurements by more, nearly always falling short, and sometimes had the wrong sign.", "Doping only moves the Fermi level in the static crystal's bands, which is crude at 10²¹ per cm³. Phonon drag and polarons are left out, and whether the crystal can be so doped or so heated isn't calculated.", "The remaining notes are on the crystal's structure and ground state.", "The gap of a halide in r²SCAN+rVV10 is typically 25 to 35% too narrow, by our tests."], "caution": "Some of these results are doubtful; see the notes after them.", "values": {"net_doping_per_cm3": [1e+18, 1e+19, 1e+20, 1e+21], "seebeck_coefficient_microvolt_per_K": {"300 K": [774, 576, 379, 196], "600 K": [880, 681, 483, 289], "900 K": [927, 729, 530, 334]}, "seebeck_coefficient_with_scattering_by_density_of_states_microvolt_per_K": {"300 K": [699, 501, 305, 125], "600 K": [810, 612, 415, 224], "900 K": [882, 684, 486, 293]}, "seebeck_coefficient_by_axis_microvolt_per_K": {"a": {"300 K": [776, 578, 381, 197], "600 K": [883, 684, 486, 292], "900 K": [930, 732, 534, 337]}, "c": {"300 K": [763, 565, 368, 185], "600 K": [859, 661, 463, 269], "900 K": [905, 707, 509, 312]}}, "conductivity_over_relaxation_time_1e18_per_ohm_m_s": {"300 K": [0.0075, 0.075, 0.75, 7.1], "600 K": [0.0057, 0.057, 0.57, 5.5], "900 K": [0.0048, 0.048, 0.48, 4.7]}, "conductivity_over_relaxation_time_by_axis_1e18_per_ohm_m_s": {"a": {"300 K": [0.0096, 0.096, 0.95, 9.1], "600 K": [0.0074, 0.074, 0.74, 7.2], "900 K": [0.0063, 0.063, 0.63, 6.2]}, "c": {"300 K": [0.0035, 0.035, 0.34, 3.1], "600 K": [0.0023, 0.023, 0.23, 2.2], "900 K": [0.0018, 0.018, 0.18, 1.7]}}, "fermi_level_below_the_valence_band_top_eV": {"300 K": [-0.17, -0.11, -0.05, 0.02], "600 K": [-0.4, -0.28, -0.16, -0.04], "900 K": [-0.66, -0.48, -0.3, -0.12]}, "conductivity_mass_in_electron_masses": {"300 K": [3.7, 3.7, 3.8, 4.0], "600 K": [4.9, 4.9, 5.0, 5.1], "900 K": [5.9, 5.9, 5.9, 6.0]}, "seebeck_mass_in_electron_masses": {"300 K": [8.8, 8.8, 8.8, 9.2], "600 K": [9.9, 9.9, 10, 10], "900 K": [9.6, 9.6, 9.6, 9.6]}, "highest_power_factor_over_relaxation_time_1e10_W_per_m_K2_s": {"300 K": 27, "600 K": 46, "900 K": 52}, "doping_at_that_power_factor_per_cm3": {"300 K": 1e+21, "600 K": 1e+21, "900 K": 1e+21}, "seebeck_coefficient_at_that_power_factor_microvolt_per_K": {"300 K": 196, "600 K": 289, "900 K": 334}, "gap_of_these_bands_eV": 5.67}, "structure": {"cell": {"a": 4.062, "c": 7.67}, "sites": [["Sn", "2a", 0, 0, 0], ["F", "4c", 0, 0.5, 0], ["F", "4e", 0, 0, 0.2462]], "relaxed_in": "r²SCAN+rVV10", "starting_structure": "a measured one from the Crystallography Open Database"}, "ground_state": {"method": "r²SCAN+rVV10", "program": "dft", "energy_above_hull_meV_per_atom": 0, "magnetic_order": "none"}, "notes_on_the_results": {"notes": ["The bands are r²SCAN's, corrected by a fit to HSE06's own levels at 60 k-points. Near the edges the fit misses a point that is left out of it by about 3 meV, on average.", "The bands have a gap of 5.67 eV, against a gap of 4.23 eV in r²SCAN with spin–orbit coupling.", "Within 0.3 eV of their top, the valence bands have maxima at the zone-boundary point k = (0.5, 0.5, 0) (2 valleys) and at the zone-boundary point k = (0, 0, 1) (one valley, 0.17 eV lower). Here k is in the reciprocal axes of the conventional cell. Valleys with a barrier of under 15 meV between them count as one.", "The highest power factor is sought among the dopings of 10¹⁷ to 10²¹ per cm³ that give the coefficient the carriers' own sign, and leave the Fermi level within 0.5 eV of the gap. At 300, 600 and 900 K it is still rising at one of those limits.", "The remaining notes are on the crystal's structure and ground state.", "Learned potentials relaxed some other structures of this formula and put them higher, and DFT didn't calculate them, so one may still be lower."], "on_the_method": {"known_error": "In our only tests with gaps over 1 eV in r²SCAN, on three oxides and TiCoSb, whose gaps reach 2.2 eV, it fell short of all 14 measured coefficients, typically by a third."}}, "run_times": {"this_property": ["r²SCAN single point, 2 runs (5 atoms): 4 s (128 k-points) and 6 s (600 k-points) on 4 vCPUs (AMD EPYC).", "r²SCAN single point with band energies, 2 runs (5 atoms, 128 k-points): 5 s (bands at 7 k-points) and 7 s (bands at 90 k-points) on 4 vCPUs (AMD EPYC).", "r²SCAN+SOC single point with band energies, 4 runs (5 atoms, 128 k-points): from 8 s (bands at 12 k-points) to 13 s (bands at 66 k-points) on 4 vCPUs (AMD EPYC), summing to 39 s.", "r²SCAN+SOC single point with band energies (5 atoms, 128 k-points, bands at 139 k-points): 7 s on 16 vCPUs (AMD EPYC).", "Gaussian-process model of a hybrid's correction to the bands, 3 runs: 1 to 2 s each on 4 vCPUs (AMD EPYC), summing to 5 s.", "HSE06+SOC single point with band energies, 2 runs (5 atoms, 75 k-points, light settings): 29 s (bands at 20 k-points) and 34 s (bands at 28 k-points) on 16 vCPUs (AMD EPYC).", "BoltzTraP2, band interpolation and Boltzmann transport (5 atoms, 6 bands, 195 irreducible k-points): 10 s on 4 vCPUs (AMD EPYC).", "BoltzTraP2, band interpolation and search for valleys (5 atoms, 6 bands, 195 irreducible k-points): 5 s on 4 vCPUs (AMD EPYC).", "Together these used 24 vCPU-minutes."]}}